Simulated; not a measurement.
{"formula": "CaIn2N2", "space_group": "R-3m", "property": "band gap", "method": {"name": "HSE06, without phonons or spin–orbit coupling, but for the values that name the coupling", "program": "dft", "known_error": "In our tests HSE06 closed several narrow gaps, of up to 0.3 eV, and an optical one of 0.75 eV. A zero can also be false where the real crystal has a lower symmetry."}, "notes": ["The calculation keeps the crystal's symmetry, so it could miss a gap that needs orbitals or charges to order, or atoms to pair.", "The change that spin–orbit coupling makes to the gap is from HSE06 made self-consistent with it."], "caution": "The crystal's structure or ground state is in some doubt; see the notes after the results.", "values": {"band_gap_eV": 0.0, "band_gap_with_spin_orbit_eV": 0.0}, "structure": {"cell": {"a": 3.411, "c": 23.453}, "sites": [["Ca", "3a", 0, 0, 0], ["In", "6c", 0, 0, 0.2218], ["N", "6c", 0, 0, 0.3983]], "relaxed_in": "r²SCAN", "starting_structure": "a calculated one from the Materials Project"}, "ground_state": {"method": "r²SCAN", "program": "dft", "energy_above_hull_meV_per_atom": 81, "band_gap_eV": 0.0, "magnetic_order": "none"}, "notes_on_the_results": {"notes": ["The bands touch, cross or nearly do, so any gap is under 0.05 eV.", "The band edges aren't followed once the gap has closed, so how far the bands overlap or have crossed is unknown.", "With the coupling, the bands touch or nearly do, so any gap is under 0.05 eV.", "The remaining notes are on the crystal's structure and ground state.", "The crystal lies 81 meV per atom above another structure of this formula, one from our own calculations in space group R-3m too but with its atoms arranged differently.", "The ground state's bands, in r²SCAN, touch or overlap only slightly, and that functional can close a real gap."]}, "run_times": {"this_property": ["HSE06 single point with band energies (5 atoms, 256 k-points, bands at 4 k-points): 19 s on 16 vCPUs (AMD EPYC).", "r²SCAN+SOC single point with band energies (5 atoms, 200 k-points, with a search for the band edges over many further k-points): 9 s on 16 vCPUs (AMD EPYC).", "HSE06+SOC single point with band energies (5 atoms, 256 k-points, bands at 1 k-point): 49 s on 16 vCPUs (AMD EPYC).", "Together these used 21 vCPU-minutes."]}}